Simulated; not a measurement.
{"formula": "ZnCr2O4", "space_group": "Fd-3m", "property": "the gap and the moments in a hybrid functional", "method": {"name": "a hybrid functional, starting from the crystal as relaxed in r²SCAN+U (U = 1 eV on Cr)", "program": "dft", "settings": {"hybrid": "r2SCAN0"}, "run_in": "r²SCAN0", "as_run": ["The DFT code calculated the crystal as relaxed in r²SCAN+U, with no atom moved and in its magnetic order, in r²SCAN0, which has 25% exact exchange at every range, with the rest of exchange and correlation from r²SCAN."], "in_general": "Bands and any moments are made self-consistent in the hybrid from the ground state's magnetic order, with atoms held and without spin–orbit coupling. The less a crystal screens, the more exact exchange it needs. In our tests against 125 nonmagnetic solids' measured gaps, HSE06 was mostly nearer where PBE0 gave under 5 eV, which averaged 0.5 too wide. PBE0 was nearer above. Beyond 6.5 eV both fell short. The DFT code gives the levels and the moments, and our own scripts find the band edges among them."}, "notes": ["The DFT code calculated the crystal as relaxed in r²SCAN+U, with no atom moved and in its magnetic order, in r²SCAN0, which has 25% exact exchange at every range, with the rest of exchange and correlation from r²SCAN."], "structure": {"origin_choice": 2, "cell": {"a": 8.33}, "sites": [["Zn", "8a", 0.125, 0.125, 0.125], ["Cr", "16d", 0.5, 0.5, 0.5], ["O", "32e", 0.2611, 0.2611, 0.2611]], "relaxed_in": "r²SCAN+U (U = 1 eV on Cr)", "starting_structure": "a measured one from the Crystallography Open Database"}, "values": {"band_gap_by_r²SCAN0_in_eV": 6.11}, "notes_on_the_results": {"notes": ["Band gap (r²SCAN0): 6.11 eV, direct. That is in the zone of the magnetic cell, which is twice as large as the crystal's primitive cell and folds its bands. r²SCAN+U's own gap is 3.09 eV, and direct.", "Moments in r²SCAN0: Cr 2.48 (2.43 before) μB, with a net moment of 0.00 μB per formula unit."]}, "run_times": {"this_calculation": ["r²SCAN0 single point (28 atoms, 32 k-points, spin-polarised): 2.8 min on 16 vCPUs (Intel Xeon)."]}}